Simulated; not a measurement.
{"film": "amorphous InGaZnO₄", "defect": "one added H", "series": "Added H atoms in amorphous InGaZnO₄, from site to site", "method": "Plane-wave PAW DFT in our DFT code, at the one k-point (¼, ¼, ¼) and at the film's own fixed lattice. r²SCAN found the structures, with the middle of a smooth cutoff at 330 eV in the searches and then at 540 eV. HSE06, DD-PBE0 and HISS are single points at those structures, at 510 eV. DD-PBE0 has 1/ε∞ = 0.276 of exact exchange, by the film's calculated ε∞, and HISS is a double range-separated hybrid. An even number of electrons was relaxed without spin, and then tested for a lower magnetic state in r²SCAN, but in the hybrids only at saddles with a narrow gap. \"HSE06, relaxed\" is no single point, but has each structure converged again in HSE06. At each charge DFT relaxed starting structures about the site, and for a full shell that stayed there a learned potential proposed more. The lowest form at the site was taken, which needn't be the lowest in the cell. Where hops were searched, it then settled, step by step, into any lower minimum that it reaches with its electrons kept, either over less than 0.2 eV or, if that minimum is no hop away, by a way no higher than its lowest hop. Values are for the settled form unless they say otherwise. H was searched throughout one sphere, of radius 3.5 Å about an O, so its forms lie at different places. At +1 it's a hydroxyl. At −1 it was searched as H⁻ on metal, and separately as a hydroxyl beside two electrons that metals trap within 4.2 Å of the H, and a level takes the lower of those in each method unless it says otherwise. That second search mostly began by drawing two metals together as the O between them made way. It had no learned potential, hops or settling, so how fast its form arises is unknown, and charge 0 wasn't started from it. A formation energy has the Fermi level at the conduction edge, counts O from ½O₂ and H from ½H₂ at rest, and has Kumagai and Oba's correction for a charge's images. A level (q/q′) is the Fermi level at which those charges tie. Levels are counted from the same method's conduction edge in the perfect cell, with its atoms at rest, so a negative one is in the gap and a positive one in the band. That edge is at Γ, from a 2×2×2 mesh. Electrons that spread over more than a quarter of the atoms are the band's, and give no value. Atoms' shares and charges, lengths and harmonic wavenumbers are r²SCAN's. A free energy adds the ideal gas and three modes for each atom that comes or goes, and no other change in the film's vibrations or edges. To see whether the glass itself had relaxed, each full shell's form was undone, with any missing O put back in the best of up to 25 holes. A form one hop away wasn't, and may include such a gain. It's the end of one of the lowest few hops, and others may end lower. In, Ga and Zn count as bonded to O within 2.65, 2.35 and 2.5 Å, and to H within 2.45, 2.2 and 2.25. A bond to O is broken or made if it passes that by 0.15 Å on both sides. Coordinates are in Å from the O, the vacant site, the H or the middle of two H.", "film's_making": "The film is modelled by 8 cubic, periodic and stoichiometric cells of 168 atoms, with no surface and no hydrogen of their own. A learned potential cooled each from a melt, at 10 K/ps from 1,900 to 700 K, at no pressure. r²SCAN relaxed the cells to zero pressure, though a cube keeps a shear stress of about 1 GPa, and aged them: it put a vacancy (neutral, and +2) or a proton at each O, or a hydride beside each metal atom, relaxed, undid that and relaxed again, and kept any form that was over 0.04 eV lower with no O–O or metal–metal bond. A wider search can still find lower ones. A sputtered or ALD film isn't made so, and its structure may differ.", "known_errors": "At 34 sites r²SCAN's search was repeated with twice the effort and another seed. Of their 60 forms, 49 kept their energy within 0.05 eV. Seven came out lower, by up to 0.4 eV (about 30% of r²SCAN's gap), and four higher, by up to 0.75. Forms in five compositions were relaxed again in cells eight times as large, in r²SCAN at the lower cutoff and with no new search. Some bare vacancies then gave their electrons to the band, and fell by 0.4 to 1.5 eV (30% of r²SCAN's gap or more), so the small cell can hold forms that a film wouldn't. They were all three neutral ones whose filled level lay within 0.3 eV of the conduction edge, three of 13 from there to 0.7, and seven of nine at +1 within 0.6, but none of 13 deeper forms. With electrons kept at the defect, 39 levels moved by 0.05 eV (root mean square; 4% of that gap), and 81 formation energies by 0.06, but 20 others, in which more than five atoms move over 0.5 Å, by 0.18 (15%). At the same structures, 16 r²SCAN levels differed in VASP by 0.04 eV, and 40 formation energies by 0.07 (root mean squares; 3 and 5% of the gap). From each method's conduction edge, 29 levels lay on average 0.57 eV higher in r²SCAN than in the RPA with G₀W₀'s edge, and 0.40 higher in HSE06 (19 and 14% of G₀W₀'s gap). DD-PBE0's and HISS's differed from the RPA's by 2 and 5% of it (root mean squares), though their gaps are 17% wider. Those tests were made before the hydroxyl was searched at −1. With about twice the starts its energy stayed within 0.05 eV at 17 of 24 sites, fell at six, by up to 0.3 eV (about 25% of r²SCAN's gap), and rose at one, by 0.4. A site then also starts from the whole cell's other minima, which lowered about one in eight, by a median of 0.3 eV and up to 1.2. Others may be missed by as much. In cells eight times as large, 20 forms with two electrons trapped beside one H were relaxed again too. Five of the nine whose filled level lay over r²SCAN's conduction edge or within 0.3 eV of it gave them to the band, but none of 11 deeper ones. With their electrons kept, their levels moved by 0.05 eV (root mean square; 3% of r²SCAN's gap). With the hydroxyl, 13 r²SCAN levels differed in VASP by 0.02 eV (2% of the gap), and 11 lay on average 0.57 eV over the RPA's, HSE06's 0.36 over, DD-PBE0's 0.04 under and HISS's 0.06 over (19, 12, 1 and 2% of G₀W₀'s gap). The correction for images puts its whole charge at the H, which by a model of two point charges lowers its level by about 0.02 eV.", "lab_check": "We found no measured thermodynamic level or formation energy of this defect in an amorphous film, so those and their trends with composition are unchecked. r²SCAN and HSE06 make H a shallow donor in crystalline ZnO, In₂O₃ and β-Ga₂O₃, as H or muonium is observed to be, while DD-PBE0 and HISS put its (+1/−1) level 0.3 eV under β-Ga₂O₃'s conduction edge. In dense amorphous InGaZnO₄ each method makes the lowest H⁺ stabler than the lowest H⁻ up to the conduction edge, in all eight cells, and in HSE06 no neutral atom was stable at any of 58 sites, as measured carriers and muons imply. A hydroxyl beside two trapped electrons, which was searched after that check, is stabler than the cell's lowest H⁺ at the edge in one of them in DD-PBE0 and HISS, and in none in r²SCAN or HSE06. With no bar set, H⁻'s filled level there (at the 50 or so sites where it stood out from the valence band) was on average 27% shallower in HSE06 than a measured state that grows with H but may be OH's, and 3 to 6% deeper in HISS and DD-PBE0. Five of hydrogen's harmonic wavenumbers in crystalline ZnO and In₂O₃ were 5.3% from measured ones in r²SCAN (root mean square, with the stretches' anharmonicity taken out), which just misses our bar of 5%. HSE06's gap of amorphous InGaZnO₄ is 21% under measured ones, and DD-PBE0's and HISS's are 8 to 9% over.", "cell": {"atoms": "In24 Ga24 Zn24 O96", "side_Å": 12.85, "film's_density_g/cm³": 5.84}, "site": "cell 7, site 105, an O that was chosen at random, apart from its cell's others", "cell's_gap_eV": {"r²SCAN": 1.25, "HSE06": 2.35, "DD-PBE0": 3.3, "HISS": 3.25, "HSE06, relaxed": 2.42}, "calculated_static_permittivity_in_the_correction": 13.1, "charges": [{"charge": "+1", "starting_structures": "60, of which 13 went to another place or bonding", "hydrogen_is": "a hydroxyl", "hydrogen": [{"nearest_O_Å": 0.988, "next_O_Å": 1.72, "between_those_O_Å": 2.64, "nearest_O's_metals": "Zn at 2.07 Å (5 O), Zn at 2.09 Å (5 O), In at 2.26 Å (7 O)", "Bader_charge_e": 0.61}], "from_the_chosen_site_Å": 3.18, "film's_change": {"furthest_move": "O by 0.37 Å", "bonds_broken": "1 In–O and 1 Zn–O"}, "atoms_within_3.5_Å_xyz": "H 0.00 0.00 0.00; O 0.94 -0.06 -0.28; O -1.29 -0.22 1.11; Zn 0.92 -1.68 1.03; Zn 0.81 1.23 -1.90; O -0.90 0.37 -2.27; Zn -0.31 0.68 2.60; In 2.21 1.22 1.09; O -0.41 -2.71 -0.53; O 1.47 -0.30 2.38; In -2.78 0.95 0.17; In -1.09 -1.69 -2.19; O 0.35 2.36 1.81; O -1.73 2.57 -0.56; O 2.11 2.39 -0.63; Ga -2.30 -1.73 1.61; Ga 2.81 -1.22 -1.47; O -0.42 -2.70 2.11; O 2.44 -2.51 0.08", "H's_wavenumbers_cm⁻¹": [3264, 1029, 922], "formation_energy_eV": {"r²SCAN": -0.71, "HSE06": -0.54, "DD-PBE0": -0.15, "HISS": -0.21, "HSE06, relaxed": -0.5}, "of_which_the_images'_correction_in_r²SCAN_eV": 0.1, "to_add_for_a_free_energy_eV": {"for its H, against 0.05 bar of H₂": {"250 °C": 0.57}}}, {"charge": "0", "searched_without": "any start from the hydroxyl beside trapped electrons, which with one electron may be a form too, and the lowest", "starting_structures": "2, of which 1 trapped their charge elsewhere in the film and 1 gave electrons to the conduction band", "no_form": "r²SCAN found none here, and the hybrids weren't tried."}, {"charge": "−1", "searched_as": "H⁻ on metal", "starting_structures": "45, of which 2 went to another place or bonding and 12 gave electrons to the conduction band", "hydrogen_is": "H on metal", "hydrogen": [{"nearest_O_Å": 2.519, "its_metals": "In at 1.82 Å (4 O), In at 1.96 Å (5 O)", "Bader_charge_e": -0.44}], "from_the_chosen_site_Å": 1.69, "film's_change": {"furthest_move": "O by 0.92 Å", "move_over_0.5_Å": "1 O and 1 Ga", "bonds_broken": "1 In–O and 1 Ga–O", "bonds_made": "1 Ga–O"}, "atoms_within_3.5_Å_xyz": "H 0.00 0.00 0.00; In -0.72 -1.48 -0.79; In 1.31 1.35 -0.57; O 2.46 -0.10 0.55; O -2.20 -0.98 0.76; O 0.49 0.62 -2.43; Ga -1.38 -0.39 2.30; Zn 1.67 -1.67 1.38; O -0.39 2.62 -0.84; O -1.16 1.39 2.19; O 0.25 -1.18 2.60; O 0.76 -2.76 0.01; Zn -1.33 1.34 -2.33; O -1.67 -1.05 -2.60; In -1.88 2.63 0.64", "H's_wavenumbers_cm⁻¹": [1578, 950, 669], "highest_filled_Kohn–Sham_level_with_over_8%_on_H,_where_near_or_over_the_valence_edge_eV": {"HSE06": -2.22, "DD-PBE0": -3.16, "HISS": -3.07, "HSE06, relaxed": -2.29}, "formation_energy_eV": {"r²SCAN": 1.17, "HSE06": 0.95, "DD-PBE0": 0.53, "HISS": 0.51, "HSE06, relaxed": 0.9}, "of_which_the_images'_correction_in_r²SCAN_eV": 0.09, "to_add_for_a_free_energy_eV": {"for its H, against 0.05 bar of H₂": {"100 °C": 0.31}}}, {"charge": "−1", "searched_as": "a hydroxyl beside two trapped electrons", "starting_structures": "101, of which 60 gave electrons to the conduction band and 17 went to another place or bonding. The structure given was relaxed from a minimum of another search in this cell", "hydrogen_is": "a hydroxyl", "hydrogen": [{"nearest_O_Å": 1.007, "next_O_Å": 1.59, "between_those_O_Å": 2.58, "nearest_O's_metals": "Ga at 1.96 Å (5 O), In at 2.25 Å (5 O), In at 2.29 Å (5 O)", "Bader_charge_e": 0.63}], "trapped_electrons": {"of_the_highest_filled_level": "In with 5 O has 19% (and gains 0.60 e), In with 5 O has 15% (and gains 0.46 e)", "closest_of_those_metals": "In–In at 2.77 Å, against 3.24 in the perfect film"}, "from_the_chosen_site_Å": 3.39, "film's_change": {"furthest_move": "O by 1.72 Å", "move_over_0.5_Å": "4 O, 1 Zn, 1 In and 1 Ga", "bonds_broken": "3 In–O, 2 Ga–O and 1 Zn–O", "bonds_made": "1 In–O and 2 Zn–O"}, "atoms_within_3.5_Å_xyz": "H 0.00 0.00 0.00; O 0.53 -0.35 0.78; O -0.75 0.27 -1.38; Ga -0.54 -1.47 -1.83; Ga 2.12 -1.30 0.15; Zn -1.94 1.20 1.44; O 0.90 -2.30 -1.08; In 1.62 1.19 2.06; In -0.49 -1.52 2.42; Ga -0.11 1.74 -2.40; O -0.50 1.80 2.51; O -2.39 -0.53 2.16; O 0.93 2.85 -1.41; O -1.39 -2.81 1.12; O 3.17 -0.04 1.13", "H's_wavenumbers_cm⁻¹": [2842, 1183, 1040], "trapped_electrons'_Kohn–Sham_level_eV": {"r²SCAN": -0.28, "HSE06": -0.88, "DD-PBE0": -1.72, "HISS": -1.38, "HSE06, relaxed": -0.97}, "formation_energy_eV": {"r²SCAN": 0.4, "HSE06": 0.01, "DD-PBE0": -0.42, "HISS": -0.52, "HSE06, relaxed": 0.01}, "of_which_the_images'_correction_in_r²SCAN_eV": 0.02, "relaxed_at_+1,_in_r²SCAN_at_the_lower_cutoff": {"over_the_form_given_at_+1_eV": 0.34, "film's_furthest_atom_from_its_first_place_Å": 1.74}}], "level_(+1/−1)_from_the_conduction_edge_eV": {"r²SCAN": 0.55, "HSE06": 0.28, "DD-PBE0": -0.13, "HISS": -0.15, "HSE06, relaxed": 0.25}, "that_level_with_each_form_at_−1_eV": {"searched as H⁻ on metal": {"r²SCAN": 0.94, "HSE06": 0.74, "DD-PBE0": 0.34, "HISS": 0.36, "HSE06, relaxed": 0.7}, "searched as a hydroxyl beside two trapped electrons": {"r²SCAN": 0.55, "HSE06": 0.28, "DD-PBE0": -0.13, "HISS": -0.15, "HSE06, relaxed": 0.25}}, "stable_charge_at_the_conduction_edge,_before_any_hop": {"r²SCAN": "+1", "HSE06": "+1", "DD-PBE0": "−1", "HISS": "−1", "HSE06, relaxed": "+1"}, "those_methods_agree_on_it": false, "notes": ["In the first form at −1, the film doesn't go back once the defect is undone, but in r²SCAN stays 0.19 eV over where it began.", "In the second form at −1, in r²SCAN, the highest filled level lies over the conduction edge or within 0.3 eV of it, so in a larger cell the band may take its electrons.", "In the second form at −1, the film doesn't go back once the defect is undone, but in r²SCAN stays 0.30 eV over where it began."], "note_on_the_runs": "A run of rough relaxations has up to four, with the time of all and the steps of the longest.", "run_times": ["rough r²SCAN relaxations of a search, in our DFT code, 33 runs (168 to 169 atoms): 43 to 521 s each on 8 vCPUs (AMD EPYC).", "relaxations with a learned potential, and not DFT, 2 runs (169 atoms): 5 to 8 s each on one shared H100.", "r²SCAN relaxation and single point, in our DFT code, 5 runs (168 to 169 atoms): 166 to 240 s each on 8 vCPUs (AMD EPYC).", "single points in HSE06, DD-PBE0, HISS, with the search for lower states, in our DFT code, 3 runs (168 to 169 atoms): 37 to 39 s each on one H200.", "HSE06 relaxation and single point, in our DFT code, 3 runs (168 to 169 atoms): 22 to 27 s each on one H200.", "r²SCAN force constants by finite differences, in our DFT code, 3 runs (169 atoms): 250 to 468 s each on 8 vCPUs (AMD EPYC, Intel Xeon).", "the molecule H₂ in each method, in our DFT code (2 atoms): 114 s on 8 vCPUs (AMD EPYC).", "rough r²SCAN relaxations of a search, in our DFT code, 28 runs (168 to 169 atoms): 114 to 2,614 s each on 4 vCPUs (AMD EPYC, Intel Xeon).", "single points in HSE06, DD-PBE0, HISS, with the search for lower states, in our DFT code (169 atoms): 49 s on one H100.", "HSE06 relaxation and single point, in our DFT code (169 atoms): 23 s on one H100.", "r²SCAN relaxation and single point, in our DFT code (168 atoms): 13 s on one H200.", "single points in r²SCAN, HSE06, DD-PBE0, HISS, with the search for lower states, in our DFT code (168 atoms): 134 s on one H200.", "single points in HSE06, with the search for lower states, in our DFT code (168 atoms): 43 s on one H200."]}